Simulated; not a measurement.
{"formula": "ScRh4", "space_group": "I4/m", "property": "plasma frequency and Fermi velocity", "method": {"name": "r²SCAN", "program": "The DFT code and BoltzTraP2 26.3.1", "known_error": "In our tests on 28 metals, its plasma frequencies missed the measured ones by 13% in the median and were mostly too high, most of all in the magnets Fe and FeSn, at 1.7 and 2.6 times the measured."}, "notes": ["BoltzTraP2 interpolated the bands from 395 irreducible k-points. The sums over the Fermi surface are at 300 K, without spin–orbit coupling. The plasma frequency is Drude's, unscreened. All electrons are taken to have one mean free path λ, which isn't calculated. Correlations that make electrons heavier are left out."], "values": {"plasma_frequency_eV": 3.94, "rms_fermi_velocity_1e5_m_per_s": 3.02, "resistivity_times_mean_free_path_1e-16_ohm_m2": 10.6, "lowest_plasma_frequency_eV": 3.58, "highest_plasma_frequency_eV": 4.59, "resistivity_times_mean_free_path_along_best_axis_1e-16_ohm_m2": 8.01, "resistivity_times_mean_free_path_along_worst_axis_1e-16_ohm_m2": 12.7}, "structure": {"cell": {"a": 6.118, "c": 3.924}, "sites": [["Sc", "2a", 0, 0, 0], ["Rh", "8h", 0.1912, 0.4007, 0]], "relaxed_in": "r²SCAN", "starting_structure": "a calculated one from the Alexandria database"}, "ground_state": {"method": "r²SCAN", "program": "dft", "energy_above_hull_meV_per_atom": 90, "magnetic_order": "none"}, "notes_on_the_results": {"notes": ["The plasma frequency is 3.58 eV in the ab plane and 4.59 along c, with a root mean square of 3.94. On their own k-mesh, these sums have 0.96 states per eV and atom at the Fermi level.", "The resistivity times λ is 12.7 × 10⁻¹⁶ Ω m² in the ab plane and 8.01 along c, with a harmonic mean of 10.6."]}, "run_times": {"this_property": ["r²SCAN single point with band energies, 3 runs (5 atoms, 640 k-points): from 15 s (bands at 168 k-points) to 23 s (bands at 395 k-points) on 4 vCPUs (Intel Xeon), summing to 60 s.", "BoltzTraP2, band interpolation and Boltzmann transport, 2 runs (5 atoms, 7 bands): 5 s (395 irreducible k-points) and 6 s (168 irreducible k-points) on 4 vCPUs (AMD EPYC).", "Together these used 4.7 vCPU-minutes."]}}